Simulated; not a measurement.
{"series": "The hops that limit the travel of guests between the sites in wurtzite AlN, at the charge +3", "what_changes": "the guest", "about": "These values are gathered from the members' own records, and the series may have further members that aren't given here. A pair of members is compared in the methods that have both. The methods disagree on it if two put it in opposite orders, each by more than any stated margin, and it's otherwise too close to tell if one is within that margin. Signs are counted likewise. A percentage is null where the mean size is within the margin. Agreement between methods doesn't show that they're right.", "quantities": [{"quantity": "the migration volume, in Å³", "methods_and_checks": ["Plane-wave PAW DFT, from supercells' stresses, with each method on its own lattice. This kind missed its check against measurements. The main methods missed five measured migration volumes, all small, by 93% of their mean size on average. Only one was in a host with a gap, germanium, where r²SCAN has the right sign but over twice the size. No saddle's anisotropy was checked. A migration volume can depend on the supercell's size, mostly in oxides and Ge. In r²SCAN a larger supercell changed 13 of 77 migration volumes by over 10% and 0.5 Å³, with a median of 19% among those. Ten of them were among the 32 in oxides, and two among the five in Ge."], "members": [{"member": "an interstitial B", "r²SCAN": 1.4, "HSE06": 1.5, "PBEsol": 1.8}, {"member": "an interstitial Cr", "note": "The atom that moves most is Al.", "r²SCAN": 4.0, "HSE06": 4.0, "PBEsol": 4.4}, {"member": "an interstitial Ga", "note": "The atom that moves most is Al. In its lowest form the added Ga has taken a site of Al, and the lattice nearby has made room for the Al that it ousted.", "r²SCAN": 5.6, "HSE06": 5.6, "PBEsol": 5.6}], "agreement": {"margin": 0.7, "all methods": {"on_each_member's_sign": {"agree": 3, "disagree": 0}, "on_each_pair's_order": {"agree": 3, "disagree": 0}}, "HSE06 against r²SCAN": {"on_each_member's_sign": {"agree": 3, "disagree": 0}, "on_each_pair's_order": {"agree": 3, "disagree": 0}, "mean_difference": 0.0333, "mean_absolute_difference_as_percent_of_the_mean_size": 0.9, "mean_absolute_difference_in_changes_between_members_as_percent_of_their_mean_size": 2.4}, "PBEsol against r²SCAN": {"on_each_member's_sign": {"agree": 3, "disagree": 0}, "on_each_pair's_order": {"agree": 3, "disagree": 0}, "mean_difference": 0.267, "mean_absolute_difference_as_percent_of_the_mean_size": 7.3, "mean_absolute_difference_in_changes_between_members_as_percent_of_their_mean_size": 9.5}}}]}